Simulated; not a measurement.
{"property": "core-level binding energies and their shifts (XPS)", "surface": "dried amorphous SiO₂, with strained, exposed Si and 1.4 free OH per nm²", "species": "What this step leaves on the surface.", "step": "First ligand exchange, on dried amorphous SiO₂, with strained, exposed Si and 1.4 free OH per nm²: SiMe₃(NMe₂) binds at O–H and loses NMe₂ as HNMe₂", "equation": "O–H* + SiMe₃(NMe₂) → O–SiMe₃* + HNMe₂", "notation": "A star marks what is bound to the surface. Me is methyl and NMe₂ is dimethylamido.", "molecules": ["SiMe₃(NMe₂), (dimethylamino)trimethylsilane (DMATMS)", "HNMe₂, dimethylamine"], "structure_from": "r²SCAN+rVV10 in our DFT code relaxed it, after a search with a learned potential. In that functional the step's energy is -1.04 eV, where a negative one is downhill. That doesn't show that the step occurs, and the product may have lower forms.", "series": ["Core levels after a step on several surfaces: SiMe₃(NMe₂) binds at X–H and loses NMe₂ as HNMe₂, changing the surface"], "slab": "The slab was cut from a glass that the learned potential PET-MAD-S 1.6 quenched from the melt, and that r²SCAN+rVV10 relaxed to zero stress. Its lower part is held, and the cut bonds there are capped with H or OH. That potential chose which silanols to condense, and annealed the top, and r²SCAN+rVV10 then chose among several forms. Here its cell has 58 O, 30 Si, 16 H and 3 C in all, on 1.45 nm², which makes 0.69 of the added species per nm². This is one patch of 1.5 nm² of one glass, whose sites differ from each other and from other patches'. It has strained small rings, and hollows about 5 Å deep. Its two silanols are a vicinal pair, with no hydrogen bond. One top Si is strongly flattened, and may be unusually reactive. The clean face is metastable, as a rearranged form of a slab of 95 atoms lies about 2.4 eV lower in r²SCAN+rVV10.", "definition": "A binding energy is the energy that takes one electron out of that atom's core shell, with the other electrons relaxed and the nuclei held, as in the main line of an X-ray photoelectron spectrum (XPS). It counts from the clean face's vacuum level, with the substrate's own lines held where they are on the clean face, as spectra are aligned in practice. A measured spectrum counts from the sample's Fermi level, and so lies several eV lower, so it's the distances between the lines here, the substrate's included, that compare with one. A shift is this line less the other, so that a positive one is a higher binding energy. Its initial-state part is the change in the depth of the shell's Kohn–Sham level without a hole, and its final-state part is the rest, which is negative where the hole is better screened. Satellites, multiplets and vibrations are left out.", "method": "Plane-wave PAW DFT in VASP 6.6.1, in r²SCAN, HSE06 and PBEsol, all on that one structure, with a cutoff of 450 eV, real-space projectors, Gaussian smearing of 0.05 eV, the Γ point, and the Coulomb kernel cut off across the vacuum. The PAW files are O, Si_GW, H and C. Each energy is the difference of two self-consistent total energies, with and without the hole (ΔSCF). The hole is spherical and has no spin, and the rest of the core is frozen. The runs have no spin. The electron leaves the slab. Our own classical correction turns the thin slab, with a hole in every cell, into a thick solid with one hole. It treats the hole as a charge in a layered dielectric (after Komsa and Pasquarello, Phys. Rev. Lett. 110, 095505, 2013), whose permittivity is the slab's own answer to a field in r²SCAN. With a hole the bands' fillings are held, with few or no empty bands, so VASP's warnings of too few bands and of their order are expected. The energy is minimised until a step gains under 3 meV, or for at most 16 steps (twice, if those still gain over 30), in PBEsol from the ground state's orbitals, and then in each other functional from the last one's. That aims at the state which grows out of the ground state, though where the hole pulls an empty level down, electrons can drift into it. Charges are Bader's, from critic2, and count the hole's own. They're only a rough guide to a shift, since a hole makes its atom's basin swell, and the border between two atoms of one element moves easily. So a species' gain of Bader electrons overstates what the hole draws from the slab, most of all where its atom is bonded to the surface. A bond here is a distance within about 0.4 Å of the sum of two covalent radii. For H that is 0.3 Å, so a line's fragment may be named without an H that bridges to the surface.", "scale": "The calculation gives only differences, so each functional is made to match one measured line of each element, which no shift depends on: Si 2p3/2 at 107.1 eV in SiH4 gas (our estimate from the 107.3 eV that Ozaki et al., 2016 give for Si 2p, which we take for the doublet's centre); C 1s at 290.84 eV in CH4 gas (as given by Wang and Chong, 2025); O 1s at 539.9 eV in H2O gas (as given by Ozaki et al., 2016).", "known_errors": "Our lab check was on OH, water and small molecules on oxides, half of them on TiO₂. r²SCAN missed 14 measured shifts between two lines of one element in one sample by 0.30 eV on average, or 11% of their mean size (HSE06 by 0.31 eV and PBEsol by 0.29 eV), and by 1.1 at most, and had the right sign in 14 of the 14 of 0.2 eV or more. It missed 4 distances between lines of unlike elements by 0.34 eV on average, or 0.16% (HSE06 by 0.26 eV and PBEsol by 0.53 eV), and by 0.5 at most. That met our own marks. It had no case like this one, with such a species on this sort of substrate, so these values' errors may be larger. On the molecules by which we chose the PAW files, r²SCAN's shifts differed on average from those of all-electron PySCF, whose whole core relaxes, by 0.18 eV for Si (7%; 6 molecules; 0.11 eV in the final-state part alone), 0.05 eV for C (1%; 10 molecules; 0.03 eV in the final-state part alone) and 0.03 eV for O (2%; 8 molecules; 0.05 eV in the final-state part alone). In tests on a few insulators and semiconductors, a line moved by 0.03 eV on average and 0.16 at most with the holes twice as far apart, at the same coverage (21 holes, in PBEsol); by 0.03 eV on average and 0.10 at most with a thicker slab (9 holes, in PBEsol); by 0.01 eV on average and 0.08 at most with a finer k-mesh (15 holes, in PBEsol); by 0.03 eV on average and 0.13 at most with a cutoff of 600 eV and exact projectors (9 holes, in r²SCAN). Between our thin slabs of one compound, the distance of the substrate's own lines from each other varies by up to about 0.4 eV (0.7 in SrTiO₃). No shift of a surface species from a free molecule was checked against measurements, and such a one also has the error of the face's vacuum level. The lines are for this coverage, and include the field of the species in the other cells. In three PBEsol tests outside metals, a quarter of the coverage moved a line by 0.14 to 0.37 eV, or 14 to 27% of the species' change to the vacuum level. A line also depends on its structure: bonds 0.02 Å shorter moved one molecule's Hf 4f by 0.22 eV.", "substrate": {"about": "Its own lines are of a hole on one atom near the clean slab's middle, which is only 5 Å under its outermost atoms, moved by their initial-state shifts to the mean of that element's atoms there.", "binding_energy_eV": {"Si 2p3/2": {"r²SCAN": 108.81, "HSE06": 108.85, "PBEsol": 108.57}, "O 1s": {"r²SCAN": 538.17, "HSE06": 538.16, "PBEsol": 538.18}}, "standard_deviation_of_those_atoms'_levels_in_r²SCAN_eV": {"Si": 0.18, "O": 0.16}, "electronic_permittivity_in_the_slab's_middle_in_r²SCAN": 2.3, "change_of_the_vacuum_level_from_the_clean_face's_in_r²SCAN_eV": -0.22}, "lines": [{"line": "Si 2p3/2", "atom": "Si1", "which_is": "Si in C3H9Si, bonded to 3 C, and to O of the surface", "atoms_like_it_with_itself": 1, "bond_lengths_ang": {"C": [1.86, 1.86, 1.86], "surface O": [1.65]}, "height_over_the_clean_face's_outermost_heavy_atom_ang": 0.8, "binding_energy_eV": {"r²SCAN": 106.34, "HSE06": 106.36, "PBEsol": 106.27}, "shifts": [{"from": "the substrate's own line", "eV": {"r²SCAN": -2.47, "HSE06": -2.49, "PBEsol": -2.3}, "initial-state_part_in_r²SCAN_eV": -2.34, "final-state_part_in_r²SCAN_eV": -0.13}, {"from": "free SiMe3(NMe2)'s Si bonded to N and 3 C", "eV": {"r²SCAN": 0.48, "HSE06": 0.48, "PBEsol": 0.41}, "initial-state_part_in_r²SCAN_eV": 0.88, "final-state_part_in_r²SCAN_eV": -0.4}], "in_r²SCAN": {"bader_charge_without_and_with_the_hole_e": [2.91, 2.19], "species'_gain_of_bader_electrons_with_the_hole": 0.18, "correction_for_the_hole's_images_already_included_eV": 2.44}}, {"line": "C 1s", "atom": "C2", "which_is": "C in C3H9Si, bonded to 3 H and Si", "atoms_like_it_with_itself": 3, "bond_lengths_ang": {"H": [1.09, 1.09, 1.09], "Si": [1.86]}, "height_over_the_clean_face's_outermost_heavy_atom_ang": 2.0, "binding_energy_eV": {"r²SCAN": 289.61, "HSE06": 289.64, "PBEsol": 289.64}, "shifts": [{"from": "free SiMe3(NMe2)'s C bonded to 3 H and Si", "eV": {"r²SCAN": -0.06, "HSE06": -0.05, "PBEsol": -0.1}, "initial-state_part_in_r²SCAN_eV": 0.35, "final-state_part_in_r²SCAN_eV": -0.41}], "in_r²SCAN": {"bader_charge_without_and_with_the_hole_e": [-0.77, -1.37], "species'_gain_of_bader_electrons_with_the_hole": 0.06, "range_of_the_like_atoms'_initial-state_shifts_from_this_one_eV": [-0.03, 0.05], "correction_for_the_hole's_images_already_included_eV": 2.55}}, {"line": "O 1s", "atom": "O3", "which_is": "surface O bonded to Si, and to Si of the species", "atoms_like_it_with_itself": 1, "bond_lengths_ang": {"Si": [1.59], "species Si": [1.65]}, "height_over_the_clean_face's_outermost_heavy_atom_ang": -0.1, "binding_energy_eV": {"r²SCAN": 537.38, "HSE06": 537.33, "PBEsol": 537.38}, "shifts": [{"from": "the substrate's own line", "eV": {"r²SCAN": -0.78, "HSE06": -0.83, "PBEsol": -0.79}, "initial-state_part_in_r²SCAN_eV": -0.76, "final-state_part_in_r²SCAN_eV": -0.02}], "in_r²SCAN": {"bader_charge_without_and_with_the_hole_e": [-1.64, -0.91], "correction_for_the_hole's_images_already_included_eV": 2.34}}], "agreement_of_the_functionals": {"shifts_whose_sign_they_agree_on": 3, "shifts_whose_sign_they_disagree_on": 0, "other_shifts_within_0.1_eV_of_zero_in_one_or_more": 1, "their_mean_span": "0.09 eV, or 9% of the shifts' mean size"}, "clean_face's_top_atoms'_binding_energies_in_r²SCAN_eV": ["O bonded to H and Si, 0.3 Å deep: 538.64", "Si bonded to 4 O, 1.1 Å deep: 109.34", "O bonded to 2 Si, 1.6 Å deep: 537.91"], "structure": {"about": "In Å, with z along the outward normal. The atoms with lines are numbered, and the rest of the species and the slab's nearest atoms follow.", "cell_ang": [[12.048, 0.0, 0.0], [-0.184, 12.041, 0.0], [0.0, 0.0, 23.0]], "atoms": ["Si1 0.00 0.00 0.00", "C2 1.38 0.39 1.18", "O3 -0.20 1.33 -0.96", "C -1.59 -0.31 0.90", "H -2.40 -0.54 0.21", "H -1.50 -1.16 1.59", "H -1.89 0.56 1.49", "C 0.46 -1.43 -1.10", "H 0.57 -2.35 -0.52", "H 1.41 -1.25 -1.61", "H -0.31 -1.60 -1.86", "H 1.58 -0.44 1.86", "H 1.15 1.27 1.78", "H 2.31 0.60 0.64", "Si -0.97 2.46 -1.78", "O -2.19 -2.27 -3.37", "O -3.59 -2.13 -1.47", "O -0.28 3.91 -1.35", "O -2.58 2.26 -1.59", "O -0.67 2.27 -3.39", "O -4.55 0.30 -1.43", "O 1.75 -1.93 -4.48", "O -0.59 -0.71 -4.83", "O 1.43 0.76 -4.02", "Si 0.85 2.30 -3.95", "Si -3.08 -3.35 -2.49", "Si -1.94 -1.57 -4.79", "Si -4.87 -1.22 -1.96", "O 0.15 -3.99 -4.21", "Si 1.02 -0.54 -4.94", "O 1.59 3.44 -3.03", "O -1.96 -4.58 -2.57"]}, "run_times": ["the ground state of a slab in VASP, in PBEsol and then r²SCAN and then HSE06, with its answer to a field (107 atoms): 677 s on 16 vCPUs (Intel Xeon).", "a core hole of a slab in VASP, in PBEsol and then r²SCAN and then HSE06, 3 runs (107 atoms): 436 to 648 s each on 16 vCPUs (AMD EPYC, Intel Xeon)."]}